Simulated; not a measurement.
{"formula": "KCuPuSe3", "space_group": "Cmcm", "property": "refractive index and optical absorption", "method": {"name": "r²SCAN+rVV10 by independent particles, moved to HSE06's gap, without excitons, local fields, phonons or spin–orbit coupling", "program": "dft", "known_error": "We have no test on magnets, and in our tests on 54 other crystals with direct gaps over 1.2 eV, it missed the refractive index measured below the gap by 3% on average."}, "notes": ["Spin–orbit coupling, which is left out, splits a partly filled f shell, and may change the gap and this spectrum markedly.", "The onsets share the error of HSE06's gap. We have no test on such magnets, and in our tests on four magnetic dioxides of actinides HSE06 missed the measured gap by 0.3 eV on average.", "The remaining notes are on the crystal's structure and ground state.", "A partly filled 5f shell has several states in r²SCAN, and a calculation can end in one that is up to 0.1 eV per atom above the lowest, with another gap and another ranking of the magnetic orders.", "r²SCAN puts the filled 5f levels of plutonium too high and the empty ones too low, so the real gap may be much wider than r²SCAN's.", "r²SCAN+rVV10 can choose the wrong magnetic order, or give one to a crystal that really has none."], "caution": "Some of these results are doubtful; see the notes after them.", "structure": {"cell": {"a": 4.118, "b": 14.148, "c": 10.646}, "sites": [["K", "4c", 0, 0.2542, 0.25], ["Cu", "4c", 0, 0.534, 0.25], ["Pu", "4a", 0, 0, 0], ["Se", "4c", 0, 0.9345, 0.25], ["Se", "8f", 0, 0.3714, 0.562]], "relaxed_in": "r²SCAN+rVV10", "starting_structure": "a calculated one from the Open Quantum Materials Database"}, "values": {"refractive_index_at_long_wavelengths": 2.92, "electronic_permittivity": 8.55, "refractive_index_at_589_nm": 2.29, "refractive_index_at_589_nm_by_polarisation": {"along a": 2.61, "along b": 2.62, "along c": 2.21}, "birefringence_at_long_wavelengths": 0.854, "birefringence_at_589_nm": 0.409, "abbe_number": null, "onset_of_direct_absorption_at_1_per_μm_eV": 1.29, "onset_above_band_gap_eV": 0.3, "onset_of_direct_absorption_at_10_per_μm_eV": 1.42, "direct_absorption_at_589_nm_per_μm": 34, "efficiency_of_an_ideal_solar_cell_0.5_μm_thick_by_direct_absorption_percent": 23.0}, "ground_state": {"method": "r²SCAN+rVV10", "program": "dft", "energy_above_hull_meV_per_atom": 0, "magnetic_order": "antiferromagnetic", "kind_of_order_is_decided_in_this_method": false}, "notes_on_the_results": {"notes": ["Every transition is moved up by 0.76 eV, which makes the least direct gap 1.15 eV, as in HSE06. The band gap in HSE06 is 0.98 eV, and without phonons nothing is absorbed between the two.", "The transition across r²SCAN+rVV10's least direct gap is forbidden or nearly so: its Kane energy 2|p|²/m is under 0.01 eV. No transition at that point up to 3.0 eV higher has a mean Kane energy of 1 eV.", "Some polarisation reaches 1 per μm at 1.27 eV, and at 1.59 eV all of them do, a spread of 0.32 eV. By axis, it is first reached at 1.27 eV along a, 1.59 eV along b and 1.30 eV along c.", "Up to 8 eV, the mean ε₂, smoothed by 0.1 eV, has peaks of 9.3 at 1.8 eV and 5.9 at 5.4 eV.", "Light of 589 nm lies above the direct gap, so the index there is the real part of a complex one, which we haven't tested and which can change fast with the wavelength. The mean index doesn't rise from 656 nm to 486, where it is 2.92 and 2.20, so it has no Abbe number.", "Sunlight (AM1.5G) offers 49.3 mA/cm² above the band gap of 0.98 eV, of which a film 500 nm thick on a mirror, with no reflection at its front, absorbs 36.6 by direct transitions. With only the radiative loss of a perfect absorber with that gap, a film's efficiency would be 23.0%. That is as uncertain as the absorption near the edge.", "The shift exceeds the gap that it corrects, so the strength of the absorption near the edge is uncertain. Where that absorption is strong, the index is uncertain too, even at long wavelengths. In a magnet one shift for all transitions is crude, and those within an ion's own shell, which colour many such crystals, are missing. With Pu, spin–orbit coupling could lower the edge by anything from almost nothing to about 1.2 eV, and no value from this spectrum is corrected for that. If p, d or f levels of Pu form a band edge, spin–orbit coupling mixes them, which can brighten a weak or forbidden transition, though not one that parity forbids, and can shrink the spread between polarisations. r²SCAN+rVV10 misplaces the f levels of Pu, so the transitions from or to them are unreliable.", "The remaining notes are on the crystal's structure and ground state.", "The ground state's moments on plutonium are the spins alone, without the orbital moments that spin–orbit coupling brings. The real moments on plutonium, and their order, may be quite different, or they may vanish.", "The magnetic order is undecided, since the lowest states are too close to rank with confidence.", "The ground state's band edges weren't searched for again with spin–orbit coupling, so its gap with that may be too wide."]}, "run_times": {"this_property": ["HSE06 single point with band energies, 2 runs (24 atoms, 12 k-points, bands at 5 k-points, spin-polarised): 16 min each on 32 vCPUs.", "PBEsol+U single point, 2 runs (24 atoms, 6 k-points, spin-polarised): 36 s to 8.6 min each on 4 vCPUs (Intel Xeon).", "PBEsol+U search for the lowest filling of the orbitals (24 atoms, 6 k-points, spin-polarised, light settings): 4.6 min on 4 vCPUs (Intel Xeon).", "r²SCAN+rVV10 single point with independent-particle optics, 2 runs (24 atoms, 72 k-points, spin-polarised): 7.1 min (1 k-point for the optics, 79 empty bands) and 45 min (160 empty bands, k·p interpolation between the k-points) on 16 vCPUs (AMD EPYC).", "Together these used 32 vCPU-hours."]}}